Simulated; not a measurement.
{"formula": "CsPbI2Br", "space_group": "I4/mcm", "property": "effective masses", "method": {"name": "r²SCAN+rVV10 without spin–orbit coupling or phonons, as the bare bands' conductivity masses, averaged over each edge's carriers at 300 K", "program": "The DFT code and BoltzTraP2 26.3.1"}, "notes": ["A carrier's mass is the harmonic mean over directions.", "The distance to the next band is the least at one k-point, among the states within 0.1 eV of the edge.", "Spin–orbit coupling on its heavy atoms can change the masses markedly.", "The remaining notes are on the crystal's structure and ground state.", "Without spin–orbit coupling, the gap in r²SCAN+rVV10 of a compound of Pb, Bi or Po can be far wider than the real one, as it is in PbTe and Bi₂Te₃.", "With spin–orbit coupling a gap in r²SCAN+rVV10 is usually too narrow, so it needn't be nearer the real one than the gap without."], "caution": "Some of these results are doubtful; see the notes after them.", "structure": {"cell": {"a": 8.786, "c": 11.901}, "sites": [["Cs", "4b", 0, 0.5, 0.25], ["Pb", "4c", 0, 0, 0], ["I", "8h", 0.2022, 0.7022, 0], ["Br", "4a", 0, 0, 0.25]], "relaxed_in": "r²SCAN+rVV10", "starting_structure": "a calculated one from the Alexandria database"}, "values": {"electron_mass_mₑ": 0.28, "electron_masses_by_direction_mₑ": {"in the ab plane": 0.28, "along c": 0.29}, "electron_density_of_states_mass_mₑ": 0.79, "effective_density_of_conduction_states_at_300_K_per_cm3": 1.8e+19, "conduction_bottom_at": "Γ", "distance_to_the_next_conduction_band_eV": 0.0, "hole_mass_mₑ": 0.21, "hole_masses_by_direction_mₑ": {"in the ab plane": 0.2, "along c": 0.24}, "hole_density_of_states_mass_mₑ": 0.2, "effective_density_of_valence_states_at_300_K_per_cm3": 2.2e+18, "valence_top_at": "Γ", "distance_to_the_next_valence_band_eV": 1.08}, "ground_state": {"method": "r²SCAN+rVV10", "program": "dft", "energy_above_hull_meV_per_atom": 48, "magnetic_order": "none"}, "notes_on_the_results": {"on_the_method": {"known_error": "Spin–orbit coupling takes much of this crystal's gap, so these masses can be far off, which our tests don't cover."}}, "run_times": {"this_property": ["r²SCAN+rVV10 single point with band energies (10 atoms, 3×3×3 k-mesh, bands at 18 k-points): 22 s on 4 vCPUs (Intel Xeon).", "r²SCAN+rVV10 single point with band energies, 5 runs (10 atoms, 3×3×3 k-mesh): from 16 s (bands at 108 k-points) to 27 s (bands at 320 k-points) on 16 vCPUs (Intel Xeon), summing to 1.8 min.", "BoltzTraP2, band interpolation and Boltzmann transport (10 atoms, 4 bands, 592 irreducible k-points): 10 s on 4 vCPUs (AMD EPYC).", "Together these used 31 vCPU-minutes."]}}